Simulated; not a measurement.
{"formula": "HfPt9Sn2", "space_group": "P4/mmm", "property": "optical response and colour of a metal", "method": {"name": "r²SCAN", "program": "dft", "known_error": "In our tests on 21 metals, its reflectance near 633 nm missed the measured one by 4 percentage points in the median, but by 19 to 28 in copper, TiN and AuAl₂, and in an earlier test by 38 in VN."}, "notes": ["The spectrum is that of independent particles, without local fields or spin–orbit coupling. The free electrons' damping isn't calculated, but taken as 0.1 eV. The transitions between bands are smeared by 0.1 eV, and their lifetimes, which would smooth peaks and dips, are left out.", "A reflectance is a flat surface's at normal incidence, and the colour is that of its mirror reflection in daylight. They and ε are means over polarisations. The film is free-standing and has that mean ε, and the sunlight is AM1.5G. The sphere is far smaller than the wavelength, and a value for a range is a mean over photon energy. The dip is the lowest clear local minimum from 390 to 750 nm, and its place is only rough.", "The lowest plasmon is taken as the first energy at which ε₁ rises through zero with an ε₂ under 2, or under 5 if that zero is sharp. The strongest peak of energy loss can lie far higher. Over 8 eV ε₁ often grazes zero, so the plasmon can be many eV wide, and another zero could have counted. Its energy hasn't been tested against measurement."], "values": {"unscreened_plasma_energy_of_free_electrons_eV": 2.01, "least_unscreened_plasma_energy_over_polarisations_eV": 1.74, "polarisation_of_plasmon_and_onset": "across c", "lowest_plasmon_eV": 22.92, "interband_onset_eV": null, "reflectance_percent": {"450 nm": 59, "550 nm": 61, "633 nm": 58, "650 nm": 56}, "permittivity_at_633_nm": {"ε1": 23, "ε2": 34}, "dip_in_reflectance": {"wavelength_nm": 700, "reflectance_percent": 54}, "interband_ε2": {"0.5 eV": 17, "0.75 eV": 19, "1 eV": 24, "1.25 eV": 32, "1.5 eV": 34, "2 eV": 37, "3 eV": 20, "5 eV": 9.2}, "colour_CIELAB": {"L*": 82, "a*": -3, "b*": 1, "C*": 3}, "sunlight_absorbed_by_an_opaque_piece_percent": 43, "daylight_through_a_10_nm_film_percent": 11, "width_of_hyperbolic_range_eV": 0.0, "absorption_of_a_small_sphere_in_water_um2_per_um3": {"400 to 700 nm": 8.8, "700 to 1350 nm": 2.5}, "mean_interband_ε2_from_800_to_2500_nm": 26}, "structure": {"cell": {"a": 4.016, "c": 12.085}, "sites": [["Hf", "1a", 0, 0, 0], ["Pt", "1c", 0.5, 0.5, 0], ["Pt", "2e", 0, 0.5, 0.5], ["Pt", "2h", 0.5, 0.5, 0.3325], ["Pt", "4i", 0, 0.5, 0.1627], ["Sn", "2g", 0, 0, 0.3332]], "relaxed_in": "r²SCAN", "starting_structure": "a calculated one from the Alexandria database"}, "ground_state": {"method": "r²SCAN", "program": "dft", "energy_above_hull_meV_per_atom": 0, "magnetic_order": "none"}, "notes_on_the_results": {"notes": ["The free electrons' plasma energy is 2.01 eV (2.1 across c and 1.7 along c). The plasmon is given for light polarised across c, where the crystal conducts best. That polarisation's ε₁ first rises through zero at 0.30 eV, but with an ε₂ of 25 that is too damped to count as a plasmon. The lowest zero that is sharp, or has little loss, is the plasmon at 22.92 eV.", "Up to 8 eV, the mean ε₂ of the transitions between bands has local peaks of 37 at 1.4 eV and 39 at 2.2 eV. For light polarised across c, the ε₂ of the transitions between bands is already over 1 at 0.3 eV, the lowest energy that is looked at, so no onset is given. A clear window, in which it stays under 1 just above the plasmon, is looked for only where the plasmon lies under 5 eV.", "The absorption of a small sphere of it in water has no strong, clear peak between 0.5 and 5 eV, but rises to 56 μm² per μm³ by 5 eV. The sphere's plasmon needs ε₁ near −3.5 and a small ε₂.", "From 5.77 eV to 6.18 eV, ε₁ is negative for one polarisation and positive for another, and that is the widest of several such stretches. But to count as hyperbolic it has to be larger in size than ε₂ in both, and no such range is 0.05 eV wide. Within that stretch it comes nearest at 5.94 eV, where ε is −0.50 + 8.0i across c and 0.46 + 7.5i along c."]}, "run_times": {"this_property": ["r²SCAN single point with independent-particle optics (12 atoms, 324 k-points, 162-point k-mesh for the optics, 219 bands, k·p interpolation between the k-points): 3.8 min on 4 vCPUs (AMD EPYC)."]}}